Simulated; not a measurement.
{"material": "Rh(111) on Hf-ended SrHfO₃(010) (orthorhombic perovskite structure)", "family": "metal films on oxides and halides", "design": {"metal": "Rh(111)", "substrate": "SrHfO3(010):Hf"}, "interface": "Rh(111) on Hf-ended SrHfO₃(010) (orthorhombic perovskite structure)", "metal_structure": "fcc", "model": "A clean film on a clean face, at 0 K. It is strained to a common cell with at least six of its atoms to a layer, and never to a smaller one or a multiple of that, even where the two lattices match, so it usually meets the face at many different sites. The work of adhesion is the work to part them, or twice the metal's surface energy if that is less. The contact angle follows from it by the Young–Dupré equation.", "method": "r²SCAN+rVV10 with PAW at 450 eV, in the DFT code. The learned potential PET-MAD searched for the face's reconstruction and the film's placing, and DFT relaxed the lowest that it found, with the ceramic's lower half held and the film's outer layers rigid. There is no dipole correction. Each material's crystal and surface energy, and an insulator's band edges, were calculated once beforehand, and aren't among this design's timed runs.", "check_against_measurements": {"summary": "The work of adhesion was compared with published wetting, mostly read at second hand (Harding 1970, Ogino 1973, Li 1992, Gladkikh 2015, and others). Nearly all is of liquid drops, whose works were divided by 0.78, the median ratio of the liquids' measured tensions to the calculated surface energies. On 46 pairs, changes were 0.73 J/m² off, against 0.84 for predicting none, but changes of substrate alone were no better than predicting none, and Fe, Co and Ni on silica came out about 1 J/m² too low. So the least change is supported only for a change of metal. A single contact angle, fitted to all pairs, does better, at 0.60. Pairs that reacted in the laboratory were left out, though some are allowed here, such as Ti on MgO. The angle was not scored, and the height and the barrier are unchecked. Three pairs that were found later, on Y₂O₃ and BaTiO₃, were missed by 0.4 to 0.6 J/m², and leave those figures nearly as they are. Only 16 of the listed crystals were compared, so the rest are unchecked, as are films of Sb, Bi and compounds.", "properties": {"work of adhesion": {"bar": "missed, with an error in a change of 0.73 J/m² where at most 0.45 was allowed, and 73% of signs right where 80% were needed", "least_change_taken_as_resolved": "0.8 J/m²"}}, "failed": {"a work of adhesion's change between two substrates": "an error in a change of 0.68 J/m², against a bar of 0.45 and 0.60 for predicting no change"}}, "known_limit": "The work to part is the strained film's, while the metal's surface energy is the unstrained one. The contact angle, the cap on the work of adhesion and any interface energy therefore mix the two, and may be biased where the strain changes the film's area by over 5%, as it does in this cell. The size of that bias wasn't calculated.", "warnings": ["This face's ending names its highest atoms, or an ionic crystal's highest cation, which needn't make up its whole outer plane."], "work_of_adhesion_J_per_m2": 1.66, "work_to_part_J_per_m2": 1.66, "work_to_part_before_sides_relax_J_per_m2": 2.18, "work_to_part_by_PET_MAD_J_per_m2": 1.06, "given_back_as_sides_relax_J_per_m2": {"film": 0.17, "ceramic": 0.35}, "contact_angle_degrees": 112, "metal_surface_energy_J_per_m2": 2.67, "ceramic_surface_energy_mean_of_both_faces_J_per_m2": 1.52, "first_layer_above_highest_ceramic_atom_angstrom": 2.05, "first_layer_to_nearest_ceramic_atom": {"Rh–Sr": {"least_angstrom": 4.3, "mean_angstrom": 4.68, "film_atoms": 15, "film_atoms_near_the_least": 8, "near_means_within_angstrom": 0.35}, "Rh–O": {"least_angstrom": 2.15, "mean_angstrom": 2.63, "film_atoms": 15, "film_atoms_near_the_least": 7, "near_means_within_angstrom": 0.35}, "Rh–Hf": {"least_angstrom": 2.65, "mean_angstrom": 2.95, "film_atoms": 15, "film_atoms_near_the_least": 9, "near_means_within_angstrom": 0.35}}, "in_the_top_angstrom_of_a_cell_of_the_bare_face": "4 O and 2 Hf", "area_angstrom2": 99.8, "film_principal_strains": [0.0549, 0.0148], "angle_as_laid_between_film_shortest_in_plane_bond_and_face_shortest_repeat_degrees": 15.9, "k_mesh": [3, 2, 1], "electron_barrier_with_HSE06_edges_eV": 2.85, "ceramic_HSE06_gap_on_its_mesh_eV": 5.88, "barrier_range_over_the_middle_atoms_eV": 0.53, "barrier_definition": "The bulk's HSE06 conduction edge, lined up on the electrostatic potential at the slab's middle atoms, less the slab's r²SCAN+rVV10 Fermi level. The range is the span of those atoms' line-ups. That span is between single sites of a thin, relaxed slab, and isn't the mean's error. In 173 test designs the innermost atoms alone moved the mean by at most about 0.25 eV.", "bulk_HSE06_and_r2SCAN_edges_seconds_on_16_CPUs": 79, "crystals": ["SrHfO₃ is indexed in Pnma, with a = 5.781 Å, b = 8.139 Å, c = 5.754 Å, as DFT relaxed it. It started from the Materials Project's entry mp-3378, which PET-MAD relaxed first."], "structure_relaxed_by_PET_MAD": {"cell_angstrom": [[5.754, 5.781, 0.0], [-11.507, 5.781, 0.0], [0.0, 0.0, 25.961]], "elements": ["Sr", "Sr", "Sr", "Sr", "Sr", "Sr", "O", "O", "O", "O", "O", "O", "O", "O", "O", "O", "O", "O", "Hf", "Hf", "Hf", "Hf", "Hf", "Hf", "O", "O", "O", "O", "O", "O", "Sr", "Sr", "Sr", "Sr", "Sr", "Sr", "O", "O", "O", "O", "O", "O", "O", "O", "O", "O", "O", "O", "Hf", "Hf", "Hf", "Hf", "Hf", "Hf", "O", "O", "O", "O", "O", "O", "Rh", "Rh", "Rh", "Rh", "Rh", "Rh", "Rh", "Rh", "Rh", "Rh", "Rh", "Rh", "Rh", "Rh", "Rh", "Rh", "Rh", "Rh", "Rh", "Rh", "Rh", "Rh", "Rh", "Rh", "Rh", "Rh", "Rh", "Rh", "Rh", "Rh", "Rh", "Rh", "Rh", "Rh", "Rh", "Rh", "Rh", "Rh", "Rh", "Rh", "Rh", "Rh", "Rh", "Rh", "Rh", "Rh", "Rh", "Rh", "Rh", "Rh", "Rh", "Rh", "Rh", "Rh", "Rh", "Rh", "Rh", "Rh", "Rh", "Rh"], "positions_angstrom": [[-5.853, 11.34, 5.641], [-0.099, 5.559, 5.641], [-5.853, 5.559, 5.641], [-2.777, 8.449, 5.642], [-8.531, 8.449, 5.642], [-2.777, 2.668, 5.642], [-0.382, 8.822, 5.5], [-6.136, 8.822, 5.5], [-0.382, 3.041, 5.5], [-2.494, 5.931, 5.5], [-8.248, 5.931, 5.5], [3.26, 5.931, 5.5], [-4.088, 9.878, 7.228], [1.665, 4.096, 7.228], [-4.088, 4.096, 7.228], [-4.542, 6.987, 7.228], [-10.296, 6.987, 7.228], [1.212, 6.987, 7.228], [-2.884, 5.756, 7.483], [-8.638, 5.756, 7.483], [2.87, 5.756, 7.483], [-5.747, 8.646, 7.483], [0.007, 2.865, 7.483], [0.007, 8.646, 7.483], [-7.004, 4.524, 7.822], [-7.004, 10.305, 7.822], [-1.251, 4.524, 7.822], [-1.626, 7.414, 7.822], [-7.38, 7.414, 7.822], [-1.626, 1.633, 7.822], [-2.876, 8.799, 9.616], [2.928, 3.043, 9.614], [-2.838, 3.045, 9.588], [0.006, 5.935, 9.604], [-5.788, 5.921, 9.575], [-0.06, 0.1, 9.668], [-9.096, 5.666, 9.58], [2.518, 5.659, 9.604], [-3.3, 5.718, 9.566], [-5.419, 8.642, 9.611], [0.474, 2.764, 9.582], [-5.312, 2.864, 9.566], [-1.516, 7.354, 11.146], [-7.34, 7.297, 11.154], [-1.57, 1.546, 11.135], [-7.081, 4.464, 11.119], [4.378, 4.398, 11.57], [-1.293, 4.427, 11.059], [-5.775, 8.594, 11.623], [-0.048, 2.894, 11.548], [-5.771, 2.972, 11.532], [-2.778, 5.782, 11.53], [-8.632, 5.773, 11.56], [2.841, 5.857, 11.613], [-4.453, 6.963, 11.842], [1.156, 1.15, 11.907], [1.219, 7.11, 11.836], [-4.126, 9.82, 11.858], [1.508, 4.256, 11.876], [-3.984, 4.079, 11.884], [-7.211, 10.099, 13.871], [-5.314, 12.116, 13.95], [-7.974, 12.788, 14.085], [-10.663, 13.303, 13.932], [-13.33, 14.274, 14.053], [-4.451, 9.421, 13.959], [-3.362, 13.886, 14.086], [-6.229, 14.708, 14.19], [-8.931, 15.449, 13.896], [-11.558, 16.248, 14.079], [-2.58, 11.234, 14.211], [-9.969, 10.651, 13.974], [-12.65, 11.542, 14.054], [-9.7, 18.291, 13.94], [-0.796, 13.108, 14.086], [-6.088, 8.944, 16.108], [-4.246, 10.874, 16.181], [-6.824, 11.604, 16.088], [-9.526, 12.301, 16.136], [-12.237, 13.118, 16.114], [-14.973, 13.937, 16.137], [-2.303, 12.82, 16.218], [-4.978, 13.557, 16.179], [-7.804, 14.424, 16.167], [-10.376, 15.048, 16.122], [-12.99, 15.776, 16.187], [-8.752, 9.686, 16.123], [-5.745, 16.262, 16.2], [-8.503, 17.056, 16.09], [-11.121, 17.808, 16.188], [-4.999, 7.777, 18.274], [-3.081, 9.704, 18.274], [-5.766, 10.475, 18.274], [-8.451, 11.246, 18.274], [-11.136, 12.016, 18.274], [-13.821, 12.787, 18.274], [-1.163, 11.631, 18.274], [-3.848, 12.402, 18.274], [-6.533, 13.173, 18.274], [-9.218, 13.943, 18.274], [-11.903, 14.714, 18.274], [-1.93, 14.329, 18.274], [-4.615, 15.1, 18.274], [-7.3, 15.87, 18.274], [-9.985, 16.641, 18.274], [-7.3, 10.089, 20.461], [-5.382, 12.016, 20.461], [-8.068, 12.787, 20.461], [-10.753, 13.558, 20.461], [-13.438, 14.329, 20.461], [-4.615, 9.319, 20.461], [-3.464, 13.944, 20.461], [-6.15, 14.714, 20.461], [-8.835, 15.485, 20.461], [-11.52, 16.256, 20.461], [-2.697, 11.246, 20.461], [-9.985, 10.86, 20.461], [-12.67, 11.631, 20.461], [-9.602, 18.183, 20.461], [-0.779, 13.173, 20.461]]}, "structure_relaxed_by_DFT": {"cell_angstrom": [[5.754, 5.781, 0.0], [-11.507, 5.781, 0.0], [0.0, 0.0, 25.961]], "elements": ["Sr", "Sr", "Sr", "Sr", "Sr", "Sr", "O", "O", "O", "O", "O", "O", "O", "O", "O", "O", "O", "O", "Hf", "Hf", "Hf", "Hf", "Hf", "Hf", "O", "O", "O", "O", "O", "O", "Sr", "Sr", "Sr", "Sr", "Sr", "Sr", "O", "O", "O", "O", "O", "O", "O", "O", "O", "O", "O", "O", "Hf", "Hf", "Hf", "Hf", "Hf", "Hf", "O", "O", "O", "O", "O", "O", "Rh", "Rh", "Rh", "Rh", "Rh", "Rh", "Rh", "Rh", "Rh", "Rh", "Rh", "Rh", "Rh", "Rh", "Rh", "Rh", "Rh", "Rh", "Rh", "Rh", "Rh", "Rh", "Rh", "Rh", "Rh", "Rh", "Rh", "Rh", "Rh", "Rh", "Rh", "Rh", "Rh", "Rh", "Rh", "Rh", "Rh", "Rh", "Rh", "Rh", "Rh", "Rh", "Rh", "Rh", "Rh", "Rh", "Rh", "Rh", "Rh", "Rh", "Rh", "Rh", "Rh", "Rh", "Rh", "Rh", "Rh", "Rh", "Rh", "Rh"], "positions_angstrom": [[-5.853, 11.34, 5.641], [-0.099, 5.559, 5.641], [-5.853, 5.559, 5.641], [-2.777, 8.449, 5.642], [-8.531, 8.449, 5.642], [-2.777, 2.668, 5.642], [-0.382, 8.822, 5.5], [-6.136, 8.822, 5.5], [-0.382, 3.041, 5.5], [-2.494, 5.931, 5.5], [-8.248, 5.931, 5.5], [3.26, 5.931, 5.5], [-4.088, 9.878, 7.228], [1.665, 4.096, 7.228], [-4.088, 4.096, 7.228], [-4.542, 6.987, 7.228], [-10.296, 6.987, 7.228], [1.212, 6.987, 7.228], [-2.884, 5.756, 7.483], [-8.638, 5.756, 7.483], [2.87, 5.756, 7.483], [-5.747, 8.646, 7.483], [0.007, 2.865, 7.483], [0.007, 8.646, 7.483], [-7.004, 4.524, 7.822], [-7.004, 10.305, 7.822], [-1.251, 4.524, 7.822], [-1.626, 7.414, 7.822], [-7.38, 7.414, 7.822], [-1.626, 1.633, 7.822], [-2.888, 8.795, 9.597], [2.933, 3.048, 9.6], [-2.846, 3.05, 9.559], [0.003, 5.946, 9.58], [-5.787, 5.931, 9.558], [-0.067, 0.107, 9.639], [-9.115, 5.685, 9.571], [2.513, 5.668, 9.586], [-3.313, 5.723, 9.556], [-5.421, 8.645, 9.597], [0.49, 2.756, 9.572], [-5.306, 2.861, 9.552], [-1.526, 7.359, 11.141], [-7.337, 7.298, 11.15], [-1.572, 1.558, 11.115], [-7.087, 4.465, 11.085], [4.381, 4.409, 11.55], [-1.299, 4.434, 11.017], [-5.775, 8.603, 11.603], [-0.054, 2.911, 11.523], [-5.781, 2.973, 11.507], [-2.779, 5.778, 11.515], [-8.63, 5.769, 11.539], [2.84, 5.871, 11.584], [-4.455, 6.962, 11.804], [1.16, 1.166, 11.911], [1.21, 7.106, 11.803], [-4.128, 9.824, 11.81], [1.519, 4.256, 11.828], [-4.002, 4.081, 11.864], [-7.243, 10.123, 13.814], [-5.281, 12.096, 13.884], [-7.963, 12.795, 14.02], [-10.676, 13.322, 13.882], [-13.341, 14.263, 13.98], [-4.424, 9.42, 13.905], [-3.374, 13.906, 14.002], [-6.219, 14.699, 14.129], [-8.921, 15.44, 13.854], [-11.541, 16.262, 13.998], [-2.577, 11.245, 14.153], [-9.97, 10.641, 13.903], [-12.623, 11.542, 13.988], [-9.714, 18.315, 13.884], [-0.802, 13.113, 14.005], [-6.092, 8.934, 16.049], [-4.264, 10.881, 16.11], [-6.847, 11.604, 16.042], [-9.535, 12.327, 16.082], [-12.243, 13.132, 16.067], [-14.97, 13.939, 16.075], [-2.308, 12.836, 16.167], [-4.966, 13.545, 16.12], [-7.787, 14.408, 16.119], [-10.37, 15.05, 16.066], [-12.976, 15.787, 16.128], [-8.758, 9.692, 16.055], [-5.729, 16.265, 16.14], [-8.474, 17.037, 16.034], [-11.105, 17.801, 16.124], [-4.995, 7.782, 18.192], [-3.077, 9.709, 18.192], [-5.762, 10.479, 18.192], [-8.447, 11.25, 18.192], [-11.132, 12.021, 18.192], [-13.817, 12.792, 18.192], [-1.159, 11.636, 18.192], [-3.844, 12.406, 18.192], [-6.529, 13.177, 18.192], [-9.214, 13.948, 18.192], [-11.899, 14.719, 18.192], [-1.926, 14.333, 18.192], [-4.611, 15.104, 18.192], [-7.296, 15.875, 18.192], [-9.981, 16.646, 18.192], [-7.296, 10.094, 20.38], [-5.378, 12.021, 20.38], [-8.063, 12.792, 20.38], [-10.749, 13.563, 20.38], [-13.434, 14.334, 20.38], [-4.611, 9.323, 20.38], [-3.46, 13.948, 20.38], [-6.146, 14.719, 20.38], [-8.831, 15.49, 20.38], [-11.516, 16.26, 20.38], [-2.693, 11.25, 20.38], [-9.981, 10.865, 20.38], [-12.666, 11.636, 20.38], [-9.598, 18.188, 20.38], [-0.775, 13.177, 20.38]]}, "run_times": ["search of a film's placings with PET-MAD (120 atoms): 86 s on 16 vCPUs (AMD EPYC).", "r²SCAN+rVV10 relaxation of a slab, 5 runs (60 to 120 atoms): 35 to 262 s each on 16 vCPUs (AMD EPYC).", "r²SCAN+rVV10 levels of a slab (120 atoms): 206 s on 16 vCPUs (Intel Xeon)."]}